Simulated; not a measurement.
{"formula": "CaV4O8", "space_group": "C2/m", "property": "dielectric response", "method": {"name": "r²SCAN+U (U = 1 eV on V) finite displacements for the vibrations and the Born charges, by forces and Berry phases, and HSE06 perturbation theory for the electronic permittivity, at 0 K, in its magnetic order", "program": "dft", "known_error": "In our tests of this method on magnetic insulators in which HSE06 gave a value, most of them with a U, the electronic permittivity was typically 5% from the measured one (12 crystals, whose mean errors reached 10%), and the static one typically 7% (15, many measured at room temperature, whose mean errors reached 21%)."}, "notes": ["Perturbation theory here doesn't take r²SCAN with spin, so the electronic permittivity is HSE06's, on the same structure.", "The indices and the reflectance, at normal incidence, hold well below the gap and above the vibrations, and the polarisability is by Clausius and Mossotti's relation. A single permittivity is a mean over directions, and the single index and the reflectance follow from the mean electronic permittivity. The principal indices are listed lowest first, and the birefringence is their spread.", "Tensors have x along a and y in the plane of a and b, and a Born tensor is that of the atom at its site's listed position, with a row for each direction of the field. An element's sites are numbered in the structure's order.", "The listed frequencies are harmonic, at Γ and transverse, with each degenerate set given once, and a negative one is imaginary. Stability away from Γ wasn't calculated.", "The remaining notes are on the crystal's structure and ground state.", "In our tests on oxides, the gap in r²SCAN with a U missed measured ones by 0.5 eV on average, and was about as often too wide as too narrow.", "r²SCAN+U can choose the wrong magnetic order, or give one to a crystal that really has none."], "caution": "Some of these results are doubtful; see the notes after them.", "values": {"static_permittivity": null, "electronic_permittivity": 4.54, "ionic_permittivity": null, "refractive_index": 2.13, "principal_refractive_indices": [1.658, 2.292, 2.373], "birefringence": 0.714, "reflectance_below_the_gap": 0.131, "electronic_polarisability_Å3_per_formula_unit": 21.3, "static_permittivity_tensor": null, "electronic_permittivity_tensor": [[5.63, 0, 0.02], [0, 5.25, 0], [0.02, 0, 2.75]], "born_charges_e": [{"site": "Ca", "mean": 2.78, "tensor": [[1.93, 0, -0.17], [0, 2.48, 0], [0.01, 0, 3.95]]}, {"site": "V1", "mean": 2.44, "tensor": [[2.16, 0, -0.67], [0, 3.82, 0], [0.07, 0, 1.34]]}, {"site": "V2", "mean": 5.56, "tensor": [[7.79, 0, 0.23], [0, 7.16, 0], [0.09, 0, 1.73]]}, {"site": "O1", "mean": -2.77, "tensor": [[-2.97, 0, 0.76], [0, -3.94, 0], [0.28, 0, -1.4]]}, {"site": "O2", "mean": -2.15, "tensor": [[-2.35, 0, 0.81], [0, -3.17, 0], [-0.33, 0, -0.94]]}, {"site": "O3", "mean": -2.24, "tensor": [[-2.8, 0.33, -0.52], [-0.32, -2.56, -0.62], [-0.06, -0.31, -1.36]]}], "infrared_active_frequencies_cm-1": [-78, 111, 166, 169, 252, 289, 301, 361, 365, 383, 391, 464, 483, 497, 536, 567, 569, 676], "permittivity_that_each_adds": null, "other_optical_frequencies_cm-1": [139, 152, 206, 232, 264, 344, 349, 369, 384, 398, 450, 475, 487, 495, 535, 552, 620, 672], "highest_polar_longitudinal_frequency_cm-1": 764}, "structure": {"cell": {"a": 10.045, "b": 5.923, "c": 7.488, "beta": 132.26}, "sites": [["Ca", "2a", 0, 0, 0], ["V", "4h", 0, 0.2411, 0.5], ["V", "4i", 0.2814, 0, 0.5439], ["O", "4i", 0.0074, 0, 0.326], ["O", "4i", 0.512, 0, 0.6908], ["O", "8j", 0.2341, 0.2408, 0.313]], "relaxed_in": "r²SCAN+U (U = 1 eV on V)", "starting_structure": "a calculated one from the Alexandria database"}, "ground_state": {"method": "r²SCAN+U", "program": "dft", "energy_above_hull_meV_per_atom": 90, "magnetic_order": "ferromagnetic", "kind_of_order_is_decided_in_this_method": false}, "notes_on_the_results": {"notes": ["The static permittivity is too unsure to count as a result. A vibration at Γ is imaginary, at 78i cm⁻¹, so in r²SCAN+U the crystal would distort, unless zero-point motion or heat holds it. The ions' response holds only at a minimum. Moving the atoms along the vibration at 78i cm⁻¹ would lower the space group to C2. From the electrons and the real vibrations alone, the static permittivity would be 15.0 along b, and from 5.76 to 24.7 in the plane of a and c, with a mean of 15.2. That leaves out a polar vibration that came out imaginary or at zero, so a real crystal's value may be far higher for a field along that vibration's dipole.", "The lowest optical vibration's kinetic energy is 54% V and 43% O, and the highest one's 72% O and 28% V.", "By site, the lowest vibration's kinetic energy is 42% V2, 26% O1, 12% V1 and 11% O3.", "Where the gap without exact exchange is narrow or closed, as it is here, HSE06's electronic permittivity can be far off.", "The structure's symmetry forbids piezoelectricity.", "For comparison, the crystal was relaxed again and calculated wholly in PBEsol, with a U of 2.4 eV on V. Its volume there is 1.1% smaller. Its gap on the k-mesh is then 0.46 eV. That gives a mean electronic permittivity of 7.90 and no firm static one, with the lowest vibration at 175i cm⁻¹. That relaxation, and any run in PBEsol with phonons or Berry phases, count in this record's times, but not in its values.", "The remaining notes are on the crystal's structure and ground state.", "The magnetic order is undecided, since the lowest states are too close to rank with confidence."]}, "run_times": {"this_property": ["r²SCAN+U finite-difference Γ-point phonons with their ground state (13 atoms, 245 k-points, spin-polarised): 9.8 min on 16 vCPUs (AMD EPYC).", "r²SCAN+U single point with Berry-phase polarisation, 24 runs (13 atoms, 7×7×7 k-mesh, spin-polarised): 17 s to 3.0 min each on 16 vCPUs, summing to 21 min.", "HSE06 single point (13 atoms, 45 k-points, spin-polarised): 4.0 min on 16 vCPUs (Intel Xeon).", "HSE06 DFPT permittivity and Born charges with their ground state (13 atoms, 45 k-points, further k-points of its own for the field's response, spin-polarised): 4.7 min on 32 vCPUs (Intel Xeon).", "PBEsol+U single point, 4 runs (13 atoms, spin-polarised): from 8 s (32 k-points, light settings) to 11 s (63 k-points) on 4 vCPUs (AMD EPYC), summing to 37 s.", "PBEsol+U single point, 2 runs (13 atoms, spin-polarised): 11 s (240 k-points) and 13 s (256 k-points) on 16 vCPUs (AMD EPYC).", "PBEsol+U search for the lowest filling of the orbitals, 2 runs (13 atoms, spin-polarised, light settings): 7 s (18 k-points) and 39 s (16 k-points) on 4 vCPUs (AMD EPYC).", "PBEsol+U relaxation (13 atoms, 108 k-points, spin-polarised, 8 steps): 17 s on 16 vCPUs (AMD EPYC).", "PBEsol+U single point with band energies, 2 runs (13 atoms, 240 k-points, spin-polarised): 13 s (bands at 14 k-points) and 18 s (bands at 207 k-points) on 16 vCPUs (AMD EPYC).", "PBEsol+U DFPT Γ-point phonons, permittivity and Born charges with their ground state (13 atoms, 240 k-points, further k-points of its own for the field's response, spin-polarised): 3.1 min on 16 vCPUs (AMD EPYC).", "Together these used 13 vCPU-hours."]}}